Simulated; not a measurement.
{"formula": "Ca5Rh2Zn5", "space_group": "C2/m", "property": "plasma frequency and Fermi velocity", "method": {"name": "r²SCAN", "program": "The DFT code and BoltzTraP2 26.3.1", "known_error": "In our tests on 28 metals, its plasma frequencies missed the measured ones by 13% in the median and were mostly too high, most of all in the magnets Fe and FeSn, at 1.7 and 2.6 times the measured."}, "notes": ["BoltzTraP2 interpolated the bands from 4437 irreducible k-points. The sums over the Fermi surface are at 300 K, without spin–orbit coupling. The plasma frequency is Drude's, unscreened. All electrons are taken to have one mean free path λ, which isn't calculated. Correlations that make electrons heavier are left out."], "structure": {"cell": {"a": 15.584, "b": 4.132, "c": 11.462, "beta": 130.82}, "sites": [["Ca", "2a", 0, 0, 0], ["Ca", "4i", 0.2969, 0, 0.4173], ["Ca", "4i", 0.3803, 0, 0.1804], ["Rh", "4i", 0.3924, 0, 0.7447], ["Zn", "2c", 0, 0, 0.5], ["Zn", "4i", 0.0636, 0, 0.3287], ["Zn", "4i", 0.289, 0, 0.8402]], "relaxed_in": "r²SCAN", "starting_structure": "a calculated one from the Alexandria database"}, "values": {"plasma_frequency_eV": 3.61, "rms_fermi_velocity_1e5_m_per_s": 4.77, "resistivity_times_mean_free_path_1e-16_ohm_m2": 19.8, "lowest_plasma_frequency_eV": 2.85, "highest_plasma_frequency_eV": 4.06, "resistivity_times_mean_free_path_along_best_axis_1e-16_ohm_m2": 15.5, "resistivity_times_mean_free_path_along_worst_axis_1e-16_ohm_m2": 32.5}, "ground_state": {"method": "r²SCAN", "program": "dft", "energy_above_hull_meV_per_atom": 71, "magnetic_order": "none"}, "notes_on_the_results": {"notes": ["The plasma frequency is 4.06 eV at 9° from a, 3.79 along b and 2.85 at 9° from the normal to the ab plane, with a root mean square of 3.61. On their own k-mesh, these sums have 0.51 states per eV and atom at the Fermi level.", "The resistivity times λ is 15.5 × 10⁻¹⁶ Ω m² at 3° from a, 17.7 along b and 32.5 at 3° from the normal to the ab plane, with a harmonic mean of 19.8."]}, "run_times": {"this_property": ["r²SCAN single point with band energies, 11 runs (12 atoms, 180 k-points): from 19 s (bands at 88 k-points) to 60 s (bands at 1,479 k-points) on 16 vCPUs (AMD EPYC), summing to 6.5 min.", "BoltzTraP2, band interpolation and Boltzmann transport, 4 runs (12 atoms): from 4 s (6 bands, 88 irreducible k-points) to 13 s (7 bands, 1,580 irreducible k-points) on 4 vCPUs (AMD EPYC), summing to 26 s.", "BoltzTraP2, band interpolation and Boltzmann transport (12 atoms, 7 bands, 4,437 irreducible k-points): 38 s on 32 vCPUs (AMD EPYC).", "Together these used 2.1 vCPU-hours."]}}